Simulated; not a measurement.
{"formula": "C28H26N4NiO10", "space_group": "P-1", "property": "relaxed structure and formation energy", "method": {"name": "r²SCAN+rVV10", "program": "dft", "known_error": "On molecular and organic crystals with hydrogen in our tests, none with a Hubbard U, it put 14 formation energies 0.1 eV per atom below their measured enthalpies, and made volumes 5% too small, on average. Its competing phases and elements may have used any of our builds. Put on one zero, their energies agreed within 0.13 meV per atom in nine of ten, but about one magnetic run in fifty ended in another state."}, "notes": ["DFT took every step of the relaxation. No distortion of lower symmetry was looked for, except any that an order of spins or orbitals brings, so the crystal may be unstable against one.", "The hull is built from a list of measured and predicted phases of these elements, in the same method. Most of those were relaxed by a learned potential and then loosely by DFT, which in a few left the potential's cell as it was.", "In our tests the cohesive energies of 22 transition metals missed by 0.4 eV per atom on average, and a compound carries its elements' errors in proportion.", "The formation energy leaves out zero-point energy, which matters with so much hydrogen, and in our tests those of compounds rich in N–H bonds lay 0.06 to 0.19 eV per atom below their measured enthalpies.", "The cohesive energy is relative to free atoms, and not to free molecules.", "An organic compound can lie far above the hull and still keep, since its bonds change only over high barriers.", "The groups are judged by their atoms' distances, and leave out bonds to metals.", "A label such as N1 counts that element's sites, in the structure's order.", "The formation energy is relative to N₂ molecules, H₂ molecules, ferromagnetic fcc Ni, graphite and O₂ molecules.", "Our list of phases has no other structure of this formula, so none was compared.", "Without a U, the gap in r²SCAN+rVV10 of a compound with moments on an open d shell can be several times too narrow.", "r²SCAN+rVV10 can choose the wrong magnetic order, or give one to a crystal that really has none."], "caution": "Some of these results are doubtful; see the notes after them.", "structure": {"cell": {"a": 7.745, "b": 9.528, "c": 9.771, "alpha": 76.6, "beta": 71.56, "gamma": 85.95}, "sites": [["N", "2i", 0.002, 0.912, 0.2113], ["N", "2i", 0.3295, 0.8658, 0.5629], ["H", "2i", -0.0093, 0.5161, 0.1826], ["H", "2i", 0.0162, 0.7444, 0.6065], ["H", "2i", 0.195, 0.6464, 0.2648], ["H", "2i", 0.2476, 0.2986, 0.4712], ["H", "2i", 0.2487, 0.1879, 0.727], ["H", "2i", 0.2215, 0.8347, 0.8914], ["H", "2i", 0.254, 1.0005, 0.1689], ["H", "2i", 0.2307, 0.8043, 0.6448], ["H", "2i", 0.3247, 0.4811, 0.7498], ["H", "2i", 0.3557, 0.9667, 0.844], ["H", "2i", 0.3833, 0.6587, 0.8525], ["H", "2i", 0.4155, 0.2125, 0.0616], ["H", "2i", 0.4284, 0.9045, 0.5935], ["Ni", "1a", 0, 0, 0], ["C", "2i", 0.0139, 0.7925, 0.4952], ["C", "2i", 0.0604, 0.2676, 0.0866], ["C", "2i", 0.1281, 0.4788, 0.1753], ["C", "2i", 0.1338, 0.2325, 0.5474], ["C", "2i", 0.1355, 0.1705, 0.6901], ["C", "2i", 0.1448, 0.9352, 0.2521], ["C", "2i", 0.1566, 0.8787, 0.3933], ["C", "2i", 0.1897, 0.3549, 0.1199], ["C", "2i", 0.2403, 0.5506, 0.2218], ["C", "2i", 0.3195, 0.9176, 0.4271], ["C", "2i", 0.3668, 0.3062, 0.1076], ["C", "2i", 0.4156, 0.498, 0.2147], ["C", "2i", 0.4627, 0.4327, 0.7317], ["C", "2i", 0.4786, 0.3771, 0.1561], ["O", "2i", 0.107, 0.7197, 0.8475], ["O", "2i", 0.1267, 0.1834, 0.0008], ["O", "2i", 0.2597, 0.9135, 0.9268], ["O", "2i", 0.4373, 1.0001, 0.3306], ["O", "2i", 0.4955, 0.6679, 0.329]], "relaxed_in": "r²SCAN+rVV10", "before_relaxation": {"source": "a measured one from the Crystallography Open Database", "space_group": "P-1", "cell": {"a": 7.763, "b": 9.817, "c": 9.822, "alpha": 78.26, "beta": 71.49, "gamma": 86.58}, "sites": [["N", "2i", 0.0029, 0.9093, 0.2097], ["N", "2i", 0.3283, 0.8674, 0.5596], ["H", "2i", 0.0075, 0.5014, 0.1876], ["H", "2i", 0.0177, 0.7555, 0.5834], ["H", "2i", 0.1981, 0.6249, 0.2586], ["H", "2i", 0.2282, 0.2877, 0.4901], ["H", "2i", 0.2321, 0.1885, 0.7229], ["H", "2i", 0.234, 0.852, 0.89], ["H", "2i", 0.2401, 0.9873, 0.1855], ["H", "2i", 0.244, 0.8161, 0.627], ["H", "2i", 0.338, 0.47, 0.7557], ["H", "2i", 0.342, 0.961, 0.856], ["H", "2i", 0.405, 0.6524, 0.853], ["H", "2i", 0.4061, 0.2259, 0.0714], ["H", "2i", 0.413, 0.8996, 0.584], ["Ni", "1a", 0, 0, 0], ["C", "2i", 0.0144, 0.7939, 0.4895], ["C", "2i", 0.0565, 0.2613, 0.0936], ["C", "2i", 0.1251, 0.4704, 0.1801], ["C", "2i", 0.1322, 0.2315, 0.5541], ["C", "2i", 0.1333, 0.1718, 0.6942], ["C", "2i", 0.1448, 0.9322, 0.2522], ["C", "2i", 0.1562, 0.8777, 0.391], ["C", "2i", 0.1864, 0.3493, 0.1253], ["C", "2i", 0.2386, 0.5439, 0.223], ["C", "2i", 0.3188, 0.917, 0.4259], ["C", "2i", 0.3636, 0.3045, 0.1108], ["C", "2i", 0.4142, 0.496, 0.2128], ["C", "2i", 0.4623, 0.4309, 0.7378], ["C", "2i", 0.4769, 0.3779, 0.1555], ["O", "2i", 0.1102, 0.7243, 0.8427], ["O", "2i", 0.1239, 0.1762, 0.0108], ["O", "2i", 0.26, 0.9191, 0.9231], ["O", "2i", 0.4354, 0.9967, 0.3324], ["O", "2i", 0.4964, 0.6673, 0.3215]]}}, "values": {"formation_energy_eV_per_atom": -0.341, "energy_above_hull_meV_per_atom": 183, "cohesive_energy_eV_per_atom": 5.11, "band_gap_eV": 2.03, "gap_is_direct": false, "least_direct_gap_eV": 2.04, "density_g_per_cm3": 1.59, "volume_Å3_per_atom": 9.64, "magnetic_order": "ferromagnetic", "kind_of_order_is_decided_in_this_method": false, "net_moment_μB_per_formula_unit": 2.0, "covalent_groups_of_non_metals_per_formula_unit": {"C6H6N2O": 2, "C8H5O3": 2, "H2O": 2}, "dimensions_of_bonding": 0, "is_polar": false, "nearest_neighbours_Å": {"H–O": 0.97, "N–H": 1.01, "H–C": 1.08, "C–O": 1.21, "N–C": 1.33, "C–C": 1.38, "N–Ni": 2.04}, "neighbours": {"N1": "2 C at 1.34 Å (119° apart) and 1 Ni at 2.04 Å", "N2": "2 H at 1.01 and 1.02 Å (117° apart) and 1 C at 1.33 Å", "H1, H2, H3, H4, H5, H7, H9, H11 and H12": "1 C at 1.08 to 1.11 Å", "H6": "1 O at 0.99 Å, facing 1 O at 1.66 Å (O–H···O 166°)", "H8 and H13": "1 N at 1.01 to 1.02 Å, facing 1 O at 1.84 to 1.91 Å (N–H···O 153 to 167°)", "H10": "1 O at 0.97 Å, facing 1 O at 1.92 Å (O–H···O 159°)", "Ni": "2 N at 2.04 Å and 4 O (2 at 2.07 and 2 at 2.09 Å) [NiN₂O₄ octahedron]", "C1, C3, C4, C9, C11 and C14": "1 H at 1.08 Å and 2 C at 1.38 to 1.40 Å (C–C–C 119 to 120°)", "C2": "2 O at 1.26 Å (125° apart) and 1 C at 1.50 Å", "C5 and C6": "1 H at 1.08 Å, 1 N at 1.34 Å and 1 C at 1.39 Å (N–C–C 122 to 123°)", "C7, C8 and C12": "3 C at 1.39 to 1.50 Å", "C10": "1 O at 1.25 Å, 1 N at 1.33 Å (O–C–N 122°) and 1 C at 1.49 Å", "C13": "1 H at 1.11 Å, 1 O at 1.21 Å and 1 C at 1.47 Å (O–C–C 125°)", "O1, O4 and O5": "1 C at 1.21 to 1.26 Å", "O2": "1 C at 1.26 Å and 1 Ni at 2.07 Å (C–O–Ni 125°)", "O3": "2 H at 0.97 and 0.99 Å (107° apart) and 1 Ni at 2.09 Å"}, "lowest_mixture_of_other_formulas": [{"formula": "C", "share_of_atoms": 0.384}, {"formula": "(NH4)2CO3·H2O", "space_group": "Pnma", "share_of_atoms": 0.37, "formation_energy_eV_per_atom": -0.855, "structure_is_from": "OQMD"}, {"formula": "H2O", "space_group": "R-3", "share_of_atoms": 0.13, "formation_energy_eV_per_atom": -1.067, "structure_is_from": "the Materials Project"}, {"formula": "NH3·H2O", "space_group": "Pbca", "share_of_atoms": 0.101, "formation_energy_eV_per_atom": -0.675}, {"formula": "Ni", "share_of_atoms": 0.015}], "energy_above_that_mixture_meV_per_atom": 183}, "measured": ["Measured at 100 K: a = 7.763 Å, b = 9.817 Å, c = 9.822 Å, α = 78.26°, β = 71.49° and γ = 86.58° (Acta Crystallographica E, 2012; COD 2235690). The relaxed volume is 4.2% smaller. In the measured cell, the relaxed fractional coordinates put every atom but H within 0.11 Å of its measured place, and every H within 0.23 Å. A measured place of H is often rough, above all where it was found with X-rays, which hardly see H and put it too near the atom that it is bonded to."], "notes_on_the_results": {"notes": ["The strongest bonds, judged by their lengths, form separate NiC₂₈O₁₀N₄H₂₆ groups, and the shortest contact between those is H–O at 1.84 Å. Between atoms other than H it is O–O at 2.84 Å.", "Started from a learned potential's guess instead, DFT ends with 60 of the 69 atoms over 0.15 Å from the places that are given, by up to 1.35 Å for H, in a cell that is strained by up to 16%. That is 72 meV higher for all 69 atoms together, though on another k-mesh.", "The magnetic order is undecided, since the lowest states are too close to rank with confidence. The spins lie 7.7 Å or more apart and hardly couple, so they would be paramagnetic at all but the lowest temperatures.", "The band gap runs from the top of the valence bands at a point near k = (0.32, 0.53, 0.34) in the majority spin to the bottom of the conduction bands at the zone-boundary point k = (0.5, 0.5, 0.5) in the other. At their nearest, the two edges' k-points lie 0.16 Å⁻¹ apart. The least direct gap within one spin lies at a point near k = (0.26, 0.47, 0.37). Here k is in the reciprocal axes of the conventional cell."]}, "run_times": {"relaxation_and_ground_state": ["The learned potential PET-OMat, first guess at the structure, which DFT may not use (69 atoms): 72 s on 4 vCPUs (AMD EPYC).", "r²SCAN+rVV10 single point, 32 runs: from 5 s (69 atoms, 12 k-points, light settings) to 2.0 min (69 atoms, 72 k-points, spin-polarised) on 16 vCPUs, summing to 11 min.", "r²SCAN+rVV10 relaxation, 9 runs (spin-polarised): from 36 s (69 atoms, 60 k-points, 2 steps) to 2.4 min (69 atoms, 12 k-points, 18 steps) on 16 vCPUs, summing to 11 min.", "r²SCAN+rVV10 single point with band energies, 2 runs (69 atoms, 72 k-points, spin-polarised): 66 s (bands at 39 k-points) and 2.7 min (bands at 81 k-points) on 16 vCPUs.", "Together these used 6.9 vCPU-hours."]}}